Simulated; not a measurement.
{"formula": "C10H9Br4N3Pt", "space_group": "P2_1/m", "property": "electric field gradients and quadrupole couplings", "method": {"name": "r²SCAN+rVV10", "program": "dft", "known_error": "In our tests on 74 crystals, 83 quadrupole couplings of various elements lay typically 10% from the measured ones, and within 25% four times in five, though small ones can be far off."}, "notes": ["The gradients are for atoms at rest. Vzz is the tensor's principal value of largest size. A coupling is the size of eQVzz/h, for the isotope's tabulated quadrupole moment Q (Stone, IAEA, INDC(NDS)-0833, 2021). A site's number counts its element's sites in the structure's order.", "Spin–orbit coupling is left out, which can move the gradients at and beside Pt. In our tests it moved some heavy elements' by next to nothing, and Bi's in Bi₂Se₃ by over half.", "Our tests had no ²H, and no ¹⁴N in a molecule. Where water or a CH₃, NH₃ or NH₄ group turns, a measured coupling is an average, and can be far smaller."], "caution": "The crystal's structure or ground state is in some doubt; see the notes after the results.", "values": {"sites": {"Pt": {"Vzz_1e21_V_per_m2": null}, "C1": {"Vzz_1e21_V_per_m2": -2.23, "asymmetry": 0.36}, "C2": {"Vzz_1e21_V_per_m2": 2.25, "asymmetry": 0.64}, "C3": {"Vzz_1e21_V_per_m2": -3.39, "asymmetry": 0.63}, "C4": {"Vzz_1e21_V_per_m2": 4.19, "asymmetry": 0.09}, "C5": {"Vzz_1e21_V_per_m2": 2.59, "asymmetry": 0.12}, "N1": {"Vzz_1e21_V_per_m2": -8.79, "asymmetry": 0.33, "isotope": "14N", "quadrupole_coupling_size_MHz": 4.34, "highest_NQR_line_MHz": 3.61}, "N2": {"Vzz_1e21_V_per_m2": 2.7, "asymmetry": 0.67, "isotope": "14N", "quadrupole_coupling_size_MHz": 1.34, "highest_NQR_line_MHz": 1.23}, "H1": {"Vzz_1e21_V_per_m2": 3.31, "asymmetry": 0.23, "isotope": "2H", "quadrupole_coupling_size_MHz": 0.229, "highest_NQR_line_MHz": 0.185}, "H2": {"Vzz_1e21_V_per_m2": 2.79, "asymmetry": 0.1, "isotope": "2H", "quadrupole_coupling_size_MHz": 0.193, "highest_NQR_line_MHz": 0.149}, "H3": {"Vzz_1e21_V_per_m2": 2.81, "asymmetry": 0.1, "isotope": "2H", "quadrupole_coupling_size_MHz": 0.194, "highest_NQR_line_MHz": 0.15}, "H4": {"Vzz_1e21_V_per_m2": 2.76, "asymmetry": 0.02, "isotope": "2H", "quadrupole_coupling_size_MHz": 0.191, "highest_NQR_line_MHz": 0.144}, "H5": {"Vzz_1e21_V_per_m2": 2.82, "asymmetry": 0.07, "isotope": "2H", "quadrupole_coupling_size_MHz": 0.195, "highest_NQR_line_MHz": 0.15}, "Br1": {"Vzz_1e21_V_per_m2": 58.5, "asymmetry": 0.01, "Vzz_axis": "towards a neighbouring Pt", "isotope": "79Br", "quadrupole_coupling_size_MHz": 437, "highest_NQR_line_MHz": 218}, "Br2": {"Vzz_1e21_V_per_m2": 62.3, "asymmetry": 0.03, "Vzz_axis": "towards a neighbouring Pt", "isotope": "79Br", "quadrupole_coupling_size_MHz": 465, "highest_NQR_line_MHz": 233}, "Br3": {"Vzz_1e21_V_per_m2": 59.8, "asymmetry": 0.05, "Vzz_axis": "towards a neighbouring Pt", "isotope": "79Br", "quadrupole_coupling_size_MHz": 446, "highest_NQR_line_MHz": 223}}}, "structure": {"cell": {"a": 6.662, "b": 14.237, "c": 7.822, "beta": 112.55}, "sites": [["Pt", "2e", 0.0221, 0.25, 0.3105], ["C", "4f", 0.1696, 0.1634, 0.0317], ["C", "4f", 0.2204, 0.0889, 0.9389], ["C", "4f", 0.2295, 0.0674, 0.2883], ["C", "4f", 0.2765, 0.0032, 0.0254], ["C", "4f", 0.2892, 0.5071, 0.2064], ["N", "2e", 0.1272, 0.25, 0.9479], ["N", "4f", 0.1624, 0.1501, 0.1996], ["H", "2e", 0.1293, 0.25, 0.8186], ["H", "4f", 0.2162, 0.1008, 0.8008], ["H", "4f", 0.2263, 0.0628, 0.4251], ["H", "4f", 0.3127, 0.5552, 0.9534], ["H", "4f", 0.338, 0.5728, 0.2808], ["Br", "2e", 0.3567, 0.25, 0.5972], ["Br", "2e", 0.6851, 0.25, 0.0237], ["Br", "4f", 0.1497, 0.6303, 0.5622]], "relaxed_in": "r²SCAN+rVV10", "starting_structure": "a measured one from the Crystallography Open Database"}, "ground_state": {"method": "r²SCAN+rVV10", "program": "dft", "energy_above_hull_meV_per_atom": 215, "magnetic_order": "none"}, "notes_on_the_results": {"notes": ["In 10²¹ V/m², Vzz comes out as +6.6 (asymmetry 0.48) at Pt. That isn't given as a value, since it's what is left of large parts that cancel, on which our codes have disagreed.", "By Löwdin's projections, Br1's p orbital along the axis of Vzz holds 1.46 electrons, and the two across it 1.95 each on average; Br2's p orbital along the axis of Vzz holds 1.45 electrons, and the two across it 1.96 each on average; Br3's p orbital along the axis of Vzz holds 1.47 electrons, and the two across it 1.97 each on average. These counts move charge from anions to cations, so they compare only between sites with like neighbours, and to about 0.03 electron. In our tests such counts followed large changes of a gradient, but not always those of about 10%.", "The remaining notes are on the crystal's structure and ground state.", "In our tests on crystals of molecules, so narrow a gap in r²SCAN+rVV10 was typically 25 to 40% narrower than HSE06's."]}, "run_times": {"this_property": ["r²SCAN+rVV10 single point with electric field gradients (54 atoms, 60 k-points): 13 s on 16 vCPUs (AMD EPYC).", "r²SCAN+rVV10 single point (54 atoms, 60 k-points): 53 s on 16 vCPUs (Intel Xeon).", "Together these used 18 vCPU-minutes."]}}